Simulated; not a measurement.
{"formula": "La2N", "space_group": "R-3m", "property": "magnetic ground state among collinear orders", "method": {"name": "r²SCAN+rVV10", "program": "dft", "known_error": "On metals with no moment on V to Ni or in an f shell in our tests, it told rightly whether a magnet has a net moment or is an antiferromagnet in 4 of 7, gave moments to 7 of 18 that have no magnetic order, and made weak magnets' moments several times too large. Its competing phases and elements may have used any of our builds. Put on one zero, their energies agreed within 0.13 meV per atom in nine of ten, but about one magnetic run in fifty ended in another state."}, "notes": ["The moments are spins alone, and a site's is that within a sphere whose radius is about 0.4 of its atom's shortest bond.", "r²SCAN+rVV10 can give a metal moments that are too large, or that the real one lacks, and can choose the wrong order."], "caution": "Some of these results are doubtful; see the notes after them.", "structure": {"cell": {"a": 3.718, "c": 19.615}, "sites": [["La", "6c", 0, 0, 0.2614], ["N", "3a", 0, 0, 0]], "relaxed_in": "r²SCAN+rVV10", "starting_structure": "a calculated one from the Alexandria database"}, "values": {"magnetic_order": "ferromagnetic", "kind_of_order_is_decided_in_this_method": true, "net_moment_μB_per_formula_unit": 0.87, "magnetisation_T": 0.13, "site_moments_μB": {"La": [0.13, 0.07]}, "spin_polarisation_at_fermi_level_percent": -7, "list_of_orders": [{"order": "parallel spins", "energy_meV_per_magnetic_atom": -3.0}, {"order": "no moments", "energy_meV_per_magnetic_atom": 49}]}, "ground_state": {"method": "r²SCAN+rVV10", "program": "dft", "energy_above_hull_meV_per_atom": 27}, "notes_on_the_results": {"notes": ["By their coarse meshes of k-points, the list's energies can be several meV off.", "The polarisation is averaged over about 0.1 eV, and is negative since it favours the minority spin.", "The pairs that N bridges at over 140° are La–N–La at 5.14 Å (180°).", "This is the lowest state found from seven collinear starts. The list's distances and energies, per La, are from rougher runs with fewer k-points, on the structure to which parallel spins first relaxed. The lowest of them is this state.", "Parallel spins gain 5.3 meV per La by a distortion that changes the crystal's symmetry, to which an opposed start led. No other order was obtained there, so none is compared with it.", "A distortion to a lower symmetry shifts atoms by up to 0.03 Å, which is averaged out in the structure that is given. Before that averaging, half of La has 3 N at 2.55 Å and half has 3 N at 2.59 Å."]}}